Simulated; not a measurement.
{"formula": "Ti3In5", "space_group": "P2_1/m", "property": "relaxed structure and formation energy", "method": {"name": "r²SCAN", "program": "dft", "known_error": "On alloys and other crystals with few anions or none in our tests, it missed measured formation enthalpies by 0.05 eV per atom and volumes by 1.5% on average. Its competing phases and elements may have used any of our builds. Put on one zero, their energies agreed within 0.13 meV per atom in nine of ten, but about one magnetic run in fifty ended in another state."}, "notes": ["The hull is built from a list of measured and predicted phases of these elements, in the same method. Most of those were relaxed by a learned potential and then loosely by DFT, which in a few left the potential's cell as it was.", "In our tests the cohesive energies of 22 transition metals missed by 0.4 eV per atom on average, and a compound carries its elements' errors in proportion.", "The states at the Fermi level are averaged over about 0.1 eV.", "A label such as Ti1 counts that element's sites, in the structure's order.", "The formation energy is relative to ω-Ti (lower in r²SCAN than its usual form) and tetragonal In."], "caution": "Some of these results are doubtful; see the notes after them.", "values": {"formation_energy_eV_per_atom": -0.087, "energy_above_hull_meV_per_atom": 170, "cohesive_energy_eV_per_atom": 3.34, "band_gap_eV": 0.0, "states_at_fermi_level_per_eV_per_atom": 0.54, "unenhanced_sommerfeld_coefficient_mJ_per_K2_per_mol_of_atoms": 1.26, "density_g_per_cm3": 7.31, "volume_Å3_per_atom": 20.39, "magnetic_order": "antiferromagnetic", "kind_of_order_is_decided_in_this_method": true, "net_moment_μB_per_formula_unit": 0.0, "dimensions_of_bonding": 3, "is_polar": false, "nearest_neighbours_Å": {"Ti–In": 2.85, "In–In": 2.91}, "neighbours": {"Ti1": "9 In at 2.85 to 3.21 Å and 2 Ti at 2.98 Å", "Ti2": "10 In at 2.89 to 3.46 Å and 2 Ti at 2.98 and 3.10 Å", "In1": "6 Ti at 2.85 to 3.21 Å and 5 In at 2.91 to 3.28 Å", "In2": "5 Ti (1 at 2.92, 2 at 3.08 and 2 at 3.15 Å) and 8 In at 2.94 to 3.45 Å", "In3": "7 In at 3.01 to 3.29 Å and 6 Ti (1 at 3.01, 3 at 3.07 and 2 at 3.46 Å)", "In4": "6 Ti at 2.86 to 3.11 Å and 6 In at 2.91 to 3.45 Å [anticuboctahedron]"}, "lowest_mixture_of_other_formulas": [{"formula": "Ti2In5", "space_group": "P4/mbm", "share_of_atoms": 0.583, "formation_energy_eV_per_atom": -0.251, "structure_is_from": "the Materials Project"}, {"formula": "TiIn", "space_group": "P4/mmm", "share_of_atoms": 0.417, "formation_energy_eV_per_atom": -0.263, "structure_is_from": "the Materials Project"}], "energy_above_that_mixture_meV_per_atom": 170}, "structure": {"cell": {"a": 5.821, "b": 9.466, "c": 6.059, "beta": 102.28}, "sites": [["Ti", "2e", 0.0345, 0.25, 0.166], ["Ti", "4f", 0.2378, 0.5218, 0.6684], ["In", "2e", 0.0068, 0.25, 0.6307], ["In", "2e", 0.4697, 0.25, 0.5091], ["In", "2e", 0.4964, 0.25, 0.0172], ["In", "4f", 0.229, 0.5281, 0.1705]], "relaxed_in": "r²SCAN", "before_relaxation": {"source": "a guess, made by putting other elements into a known structure and scaling its cell", "space_group": "Cmcm", "cell": {"a": 9.129, "b": 7.349, "c": 9.215}, "sites": [["Ti", "4c", 0, 0.1325, 0.25], ["Ti", "8e", 0.2936, 0, 0], ["In", "4c", 0, 0.5185, 0.25], ["In", "8f", 0, 0.1927, 0.5508], ["In", "8g", 0.2086, 0.7835, 0.25]]}}, "notes_on_the_results": {"notes": ["DFT reaches this structure both by itself and after a learned potential has taken the relaxation's first steps. No distortion of lower symmetry was looked for, except any that an order of spins or orbitals brings, so the crystal may be unstable against one.", "The crystal's relaxation began in space group Cmcm with 16 atoms in the primitive cell, and didn't keep that symmetry.", "Another structure of this formula, one built by analogy with a form of Ti₃Al₅, in space group Pmmm, lies 98 meV per atom below the crystal. That structure has a formation energy of −0.185 eV per atom and 19.9 Å³ per atom, and is listed with 8 atoms in its primitive cell. On its own mesh of k-points, that structure's gap is zero in r²SCAN.", "Only some starts reach its moments, and DFT often gives such a metal moments that the real one lacks, so this one's may not be real.", "The pattern of the opposed spins is in doubt, since the order that was lowest in rougher runs seems to lack a change of structure by which the ground state gained."]}, "run_times": {"relaxation_and_ground_state": ["The learned potential PET-MAD, first guess at the structure, which DFT may not use (16 atoms): 13 s on 4 vCPUs (AMD EPYC).", "r²SCAN single point, 7 runs (16 atoms): from 23 s (108 k-points, light settings) to 74 s (32 k-points, spin-polarised) on 4 vCPUs (Intel Xeon), summing to 5.1 min.", "r²SCAN single point, 34 runs: from 12 s (16 atoms, 108 k-points, spin-polarised, light settings) to 4.7 min (32 atoms, 64 k-points, spin-polarised, light settings) on 16 vCPUs, summing to 40 min.", "r²SCAN relaxation, 12 runs: from 26 s (16 atoms, 63 k-points, spin-polarised, 6 steps) to 5.8 min (32 atoms, 72 k-points, spin-polarised, 10 steps) on 16 vCPUs, summing to 23 min.", "r²SCAN single point (16 atoms, 128 k-points, spin-polarised, light settings): 59 s on 16 vCPUs (Intel Xeon).", "r²SCAN single point with band energies (32 atoms, 180 k-points, bands at 133 k-points, spin-polarised): 5.0 min on 16 vCPUs (Intel Xeon).", "Together these used 19 vCPU-hours."]}}